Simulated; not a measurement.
{"formula": "Li2In2Te3Se", "space_group": "C2", "property": "relaxed structure and formation energy", "method": {"name": "r²SCAN+rVV10", "program": "dft"}, "notes": ["A learned potential took the relaxation's first steps, and DFT finished it. No distortion of lower symmetry was looked for, except any that an order of spins or orbitals brings, so the crystal may be unstable against one.", "The values with spin–orbit coupling rest on a further run, with no atom moved. All the others leave it out.", "The hull is built from a list of measured and predicted phases of these elements, in the same method. Most of those were relaxed by a learned potential and then loosely by DFT, which in a few left the potential's cell as it was.", "A label such as Te1 counts that element's sites, in the structure's order.", "The formation energy is relative to bcc Li, fcc In, trigonal Te and trigonal Se.", "Our list of phases has no other structure of this formula, so none was compared.", "The gap in r²SCAN+rVV10 is typically 20 to 30% too narrow, by our tests.", "With spin–orbit coupling a gap in r²SCAN+rVV10 is usually too narrow, so it needn't be nearer the real one than the gap without."], "structure": {"cell": {"a": 13.754, "b": 6.384, "c": 6.272, "beta": 116.35}, "sites": [["Li", "4c", 0.1142, 0, 0.8449], ["In", "4c", 0.1236, 0.5269, 0.3813], ["Te", "2a", 0, 0.2643, 0], ["Te", "4c", 0.2495, 0.2708, 0.7659], ["Se", "2b", 0, 0.764, 0.5]], "relaxed_in": "r²SCAN+rVV10", "before_relaxation": {"source": "a calculated one from the Open Quantum Materials Database", "space_group": "C2", "cell": {"a": 13.956, "b": 6.399, "c": 6.316, "beta": 115.97}, "sites": [["Li", "4c", 0.1156, 0, 0.8469], ["In", "4c", 0.1232, 0.5269, 0.3809], ["Te", "2a", 0, 0.2611, 0], ["Te", "4c", 0.2494, 0.2714, 0.7682], ["Se", "2b", 0, 0.7688, 0.5]]}}, "values": {"formation_energy_eV_per_atom": -0.811, "energy_above_hull_meV_per_atom": 5, "cohesive_energy_eV_per_atom": 3.16, "band_gap_eV": 1.86, "gap_is_direct": true, "least_direct_gap_eV": 1.86, "density_g_per_cm3": 4.75, "volume_Å3_per_atom": 30.84, "magnetic_order": "none", "formation_energy_with_spin_orbit_eV_per_atom": -0.808, "band_gap_with_spin_orbit_eV": 1.68, "least_direct_gap_with_spin_orbit_eV": 1.68, "dimensions_of_bonding": 3, "is_polar": true, "nearest_neighbours_Å": {"Li–Se": 2.53, "In–Se": 2.62, "Li–Te": 2.74}, "neighbours": {"Li": "1 Se at 2.53 Å and 3 Te (1 at 2.74, 1 at 2.75 and 1 at 2.76 Å) [LiSeTe₃ tetrahedron, angles 103 to 116°]", "In": "1 Se at 2.62 Å and 3 Te (1 at 2.78 and 2 at 2.79 Å) [InSeTe₃ tetrahedron]", "Te1": "2 Li at 2.76 Å and 2 In at 2.79 Å", "Te2": "2 Li at 2.74 and 2.75 Å and 2 In at 2.78 and 2.79 Å", "Se": "2 Li at 2.53 Å and 2 In at 2.62 Å"}, "lowest_mixture_of_other_formulas": [{"formula": "LiInTe2", "space_group": "I-42d", "share_of_atoms": 0.75, "formation_energy_eV_per_atom": -0.746, "structure_is_from": "the Materials Project"}, {"formula": "LiInSe2", "space_group": "I-42d", "share_of_atoms": 0.25, "formation_energy_eV_per_atom": -1.027, "structure_is_from": "the Materials Project"}], "energy_above_that_mixture_meV_per_atom": 5}, "notes_on_the_results": {"notes": ["Through its 3 Te and 1 Se, Li shares corners with 4 Li (Li–Se/Te–Li 105 to 115°) and 8 In. Through its 3 Te and 1 Se, In shares corners with 8 Li and 4 In (In–Se/Te–In 106 to 109°).", "No moments survive from a start with parallel spins.", "The band gap is direct, at Γ."], "on_the_method": {"known_error": "On compounds with a large volume per atom in our tests, it missed measured formation enthalpies by 0.06 eV per atom and volumes by 1.7% on average. Its competing phases and elements may have used any of our builds. Put on one zero, their energies agreed within 0.13 meV per atom in nine of ten, but about one magnetic run in fifty ended in another state."}}, "run_times": {"relaxation_and_ground_state": ["The learned potential PET-MAD, first guess at the structure, which DFT may not use (8 atoms): 13 s on 4 vCPUs (AMD EPYC).", "r²SCAN+rVV10 single point, 3 runs (8 atoms): from 13 s (30 k-points) to 33 s (147 k-points) on 4 vCPUs (Intel Xeon), summing to 64 s.", "r²SCAN+rVV10 relaxation (8 atoms, 36 k-points, 5 steps): 35 s on 4 vCPUs (Intel Xeon).", "r²SCAN+rVV10 single point with band energies (8 atoms, 36 k-points, bands at 93 k-points): 11 s on 16 vCPUs (AMD EPYC).", "r²SCAN+rVV10 single point with band energies (8 atoms, 36 k-points, bands at 5 k-points): 13 s on 4 vCPUs (Intel Xeon).", "r²SCAN+rVV10+SOC single point with band energies, 2 runs (8 atoms, 30 k-points): 11 s (with a search for the band edges over many further k-points) and 20 s (bands at 10 k-points) on 16 vCPUs.", "Together these used 20 vCPU-minutes."]}}